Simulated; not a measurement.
{"material": "amorphous Ti₅₃Ta₃₀Al₁₇ oxide", "nominal_atomic_percent": {"Al": 5.55, "O": 67.37, "Ta": 9.79, "Ti": 17.29}, "how_its_cells_were_made": "The learned potential PET-MAD-S 1.6 cooled 6 melts of about 102 atoms (starting temperature 3500 to 4400 K) at 77 to 98 K/ps, with its pressure corrected to DFT's, to 45% of their starting temperature, and then to 300 K in a few ps. VASP, in r²SCAN+rVV10 without spin, then relaxed each glass's atoms and volume at 0 K. Springs kept the hot anions from pairing. So fast a quench leaves more disorder than a real glass has, and the composition may really crystallise or unmix.", "cell": "Number 4 of 6. One cell's values scatter about the glass's.", "atoms_in_the_cell": {"Al": 6, "O": 68, "Ta": 10, "Ti": 17}, "structure": {"method": "A learned potential's quench, last relaxed in r²SCAN+rVV10 by our DFT code.", "cubic_cell_side_angstrom": 10.76, "positions_angstrom": {"Al": [[2.26, 5.82, 2.22], [3.4, 0.32, 3.68], [4.73, 10.65, 0.97], [1.37, 0.38, 1.3], [6.37, 4.79, 8.74], [2.1, 4.94, 10.4]], "O": [[5.49, 4.06, 4.71], [9.55, 9.85, 6.27], [3.59, 0.89, 5.41], [1.06, 10.37, 7.89], [5.43, 3.28, 9.25], [0.68, 9.4, 0.91], [0.81, 0.94, 5.78], [3.11, 5.55, 3.81], [7.42, 5.97, 7.83], [4.29, 1.2, 8.27], [0.9, 0.67, 10.29], [10.39, 7.96, 9.34], [8.73, 9.61, 0.47], [4.9, 1.63, 0.6], [6.22, 5.76, 10.24], [4.91, 10.51, 2.77], [2.84, 9.57, 4.5], [10.35, 0.63, 2.1], [3.76, 9.64, 7.15], [4.96, 7.67, 8.74], [8.94, 5.92, 10.66], [10.39, 2.22, 8.48], [1.07, 4.35, 6.2], [6.95, 7.38, 1.25], [3.04, 10.18, 0.99], [0.59, 3.96, 10.43], [5.84, 5.54, 2.52], [10.57, 9.47, 3.89], [7.6, 8.09, 9.42], [2.48, 5.87, 8.94], [6.62, 10.3, 8.19], [8.83, 5.18, 2.24], [4.53, 7.71, 4.0], [1.43, 6.4, 0.6], [9.22, 1.78, 4.46], [9.42, 7.22, 6.96], [0.75, 6.76, 4.72], [5.97, 1.83, 6.38], [2.24, 7.62, 2.6], [2.08, 2.09, 1.11], [3.39, 6.78, 6.08], [8.0, 9.87, 3.04], [9.48, 10.39, 8.87], [5.88, 9.71, 0.03], [9.47, 4.95, 4.85], [4.86, 5.02, 7.75], [1.77, 0.54, 3.08], [6.56, 1.57, 4.07], [6.49, 6.32, 5.35], [7.56, 1.05, 10.34], [7.75, 3.6, 9.25], [6.08, 10.02, 5.43], [7.96, 3.93, 6.39], [3.59, 3.27, 6.22], [1.38, 8.58, 6.07], [9.79, 5.05, 8.24], [1.98, 2.35, 7.85], [0.68, 5.1, 2.63], [3.92, 2.2, 3.17], [6.83, 3.59, 1.08], [8.75, 7.38, 4.64], [2.95, 3.36, 9.78], [0.97, 2.91, 4.18], [9.96, 7.6, 1.99], [2.12, 8.66, 9.68], [4.13, 7.64, 0.59], [8.58, 1.57, 6.99], [3.16, 4.65, 1.18]], "Ta": [[8.2, 5.97, 5.96], [10.21, 8.31, 5.34], [5.31, 0.06, 7.05], [2.58, 7.69, 4.52], [7.3, 5.46, 1.22], [3.8, 6.53, 7.88], [9.64, 9.54, 2.08], [5.05, 5.92, 4.12], [5.84, 7.78, 10.53], [9.02, 6.81, 8.91]], "Ti": [[6.5, 10.53, 3.77], [7.82, 2.26, 5.51], [1.15, 2.43, 9.66], [9.06, 3.44, 8.04], [2.25, 10.22, 6.35], [2.41, 8.35, 0.7], [4.85, 2.46, 4.9], [10.11, 0.43, 7.32], [3.87, 2.92, 8.17], [10.28, 6.0, 1.37], [0.57, 9.61, 9.59], [7.84, 10.13, 9.71], [6.5, 2.46, 10.5], [1.82, 2.75, 6.04], [3.59, 2.82, 1.41], [0.41, 4.87, 4.52], [0.18, 1.26, 3.9]]}}, "density": {"method": "The volume that VASP's r²SCAN+rVV10 gave after the learned potential's quench.", "known_error": "It was 4% from the measured density (root mean square) in 45 oxide glasses and dense films.", "g_per_cm3": 5.16}, "thermal_conductivity": {"method": "Calculated by the harmonic theory of Allen and Feldman, in r²SCAN+rVV10 without spin, by our plane-wave PAW DFT code. That relaxed the cell's atoms again at its volume, to 0.003 eV/Å, and found its force constants by perturbation theory, at 500 eV and Γ. They were interpolated to 4×4×4 wavevectors, with the long-ranged forces of the Born charges. A mode's diffusivity sums its couplings to the others by the heat flux, and we gave that sum's delta function a Gaussian's standard deviation of 1.2 meV, which is four spacings of the lower half of the modes. The modes have Bose–Einstein statistics, and the structure is frozen at every temperature. Anharmonicity, the long free paths of sound waves, any electrons' heat and a film's interfaces are left out.", "known_error": "It usually reads low, and it failed its check on films. For about 55 bulk oxide glasses at room temperature, it gave a median 0.8 of the measured value, and 0.65 to 1.1 for eight in ten. About a quarter of those were measured as diffusivities, which we multiplied by our own heat capacities. For 19 oxide and nitride films the median was 0.8 too, but that range was 0.5 to 1.6, and it predicted the changes between one laboratory's films no better than assuming none. In–Zn and In–Ga–Zn oxides read 0.45 to 0.75, and no oxide of Hf or Zr could be checked. Other temperatures are nearly unchecked, and the cold values can be much lower still, as Si₃N₄'s was at 100 K.", "cautions": ["Some of these results are doubtful; see the notes after them."], "at_300_k_w_per_m_k": 0.932, "along_x_y_and_z_at_300_k_w_per_m_k": [0.934, 0.867, 0.996], "by_temperature_w_per_m_k": {"100 K": 0.421, "150 K": 0.609, "200 K": 0.75, "250 K": 0.855, "300 K": 0.932, "400 K": 1.03, "500 K": 1.09, "600 K": 1.13}, "notes_on_the_results": {"cautions": ["In this cell, some interpolated modes away from Γ are imaginary, and are left out."]}}, "dielectric_response": {"method": "Perturbation theory in r²SCAN+rVV10 by our DFT code, on a shifted 2×2×2 mesh, with the ions' part from the harmonic modes at Γ. One soft mode can dominate that part in a cell.", "known_error": "These weren't themselves checked against measurements. In 356 oxide cells both constants were a median 2% above those of a method in VASP, whose static constant erred by about 25% against measured oxides. That one was 1.6 to 1.8 times too high for five of nine films with much La or Zr, and only 0.4 to 0.6 of the four highest measured constants, those of Nb₂O₅, SrTa₂O₆, LaLuO₃ and a bismuth borate.", "electronic_dielectric_constant": 4.58, "static_dielectric_constant": 23.2, "mean_born_charges_e": {"Al": 3.13, "O": -2.47, "Ta": 6.36, "Ti": 5.04}}, "run_times": ["r²SCAN+rVV10 relaxation, perturbation theory with a field and Allen–Feldman sums in our DFT code (101 atoms): 662 s on 16 vCPUs (AMD EPYC)."]}